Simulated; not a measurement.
{"formula": "RbLiHgF4", "space_group": "P2_1/m", "property": "effective masses", "method": {"name": "r²SCAN without spin–orbit coupling or phonons, as the bare bands' conductivity masses, averaged over each edge's carriers at 300 K", "program": "The DFT code and BoltzTraP2 26.3.1", "known_error": "We have no test on bands as narrow as its holes', whose masses depend strongly on the functional, and whose real carriers often hop as small polarons, while in our tests the electrons' masses of 12 semiconductors were 8% off HSE06's."}, "notes": ["A carrier's mass is the harmonic mean over directions.", "The distance to the next band is the least at one k-point, among the states within 0.1 eV of the edge.", "Spin–orbit coupling on its heavy atoms can change the masses markedly.", "Values are capped at 50 mₑ. A heavier mass is only rough, and the interpolation's noise can make it far too light.", "Coordinates of k are in the reciprocal axes of the conventional cell.", "The remaining notes are on the crystal's structure and ground state.", "The gap of a halide in r²SCAN is typically 25 to 35% too narrow, by our tests.", "With spin–orbit coupling a gap in r²SCAN is usually too narrow, so it needn't be nearer the real one than the gap without."], "values": {"electron_mass_mₑ": 0.69, "electron_masses_by_direction_mₑ": {"at 4° from a": 0.61, "along b": 0.62, "at 4° from the normal to the ab plane": 0.92}, "electron_density_of_states_mass_mₑ": 0.69, "effective_density_of_conduction_states_at_300_K_per_cm3": 1.4e+19, "conduction_bottom_at": "Γ", "distance_to_the_next_conduction_band_eV": 2.17, "hole_mass_mₑ": 34, "hole_masses_by_direction_mₑ": {"along b": 17, "at 3° from the normal to the ab plane": 36, "at 3° from a": "over 50"}, "hole_density_of_states_mass_mₑ": 40, "effective_density_of_valence_states_at_300_K_per_cm3": 6.3e+21, "valence_top_at": "near k = (0.22, 0.35, −0.06)", "distance_to_the_next_valence_band_eV": 0.0}, "structure": {"cell": {"a": 5.413, "b": 5.637, "c": 7.239, "beta": 101.37}, "sites": [["Rb", "2e", 0.1951, 0.25, 0.0838], ["Li", "2e", 0.3615, 0.25, 0.6919], ["Hg", "2e", 0.8137, 0.25, 0.5389], ["F", "2e", 0.3946, 0.25, 0.4482], ["F", "2e", 0.6805, 0.25, 0.8292], ["F", "4f", 0.136, 0.0071, 0.7074]], "relaxed_in": "r²SCAN", "starting_structure": "a calculated one from the Alexandria database"}, "ground_state": {"method": "r²SCAN", "program": "dft", "energy_above_hull_meV_per_atom": 45, "magnetic_order": "none"}, "notes_on_the_results": {"notes": ["The valence band comes within 0.02 eV of its top at Γ too.", "Holes, whose edge lies at a point near k = (0.22, 0.35, −0.06): 17.4 mₑ along b, 36.4 at 3° from the normal to the ab plane and 240 at 3° from a, with a harmonic mean of 33.8. Their band comes within 0.02 eV of that edge at Γ, where the gap counts as direct. Their density-of-states mass, with all bands and valleys, is 39.8 mₑ. At the edge's own wavevector, the next band lies 0.04 eV lower. Among the states within 0.1 eV of the edge, that vertical distance falls to zero."]}, "run_times": {"this_property": ["r²SCAN single point with band energies, 5 runs (14 atoms, 40 k-points): from 11 s (bands at 74 k-points) to 25 s (bands at 320 k-points) on 16 vCPUs (Intel Xeon), summing to 73 s.", "r²SCAN single point with band energies (14 atoms, 40 k-points, bands at 1 k-point): 13 s on 4 vCPUs (Intel Xeon).", "BoltzTraP2, band interpolation and Boltzmann transport (14 atoms, 4 bands, 586 irreducible k-points): 6 s on 4 vCPUs (AMD EPYC).", "Together these used 21 vCPU-minutes."]}}